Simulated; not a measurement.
{"formula": "ZrCo", "space_group": "Pm-3m", "property": "relaxed structure and ground state", "method": {"name": "vdW-DF2", "program": "VASP 6.6.1", "in_general": "The crystal is relaxed with density functional theory in VASP, a plane-wave PAW code, using vdW-DF2, a nonlocal van der Waals functional, with spin. DFT starts from a learned potential's guess (PET-MAD or PET-OMat) where that lies near the starting structure, and from the starting structure too where the guess goes far. A few collinear magnetic orders are tried wherever a moment survives, and the relaxation keeps the starting symmetry unless such an order lowers it. All this is at 0 K, for perfectly ordered crystals, without zero-point energy, spin–orbit coupling or a Hubbard U. VASP gives the energies, forces and stresses, and our own optimiser moves the atoms and the cell, with the stress corrected for the finite cutoff.", "caveats": ["This functional's exchange is a GGA's, which makes a magnetic insulator's gap far too narrow, or closes it. In our test rev-vdW-DF2 gave NiCl₂ 1.0 eV, where HSE06 gave 4.2."]}, "notes": ["This functional's exchange is a GGA's, which makes a magnetic insulator's gap far too narrow, or closes it. In our test rev-vdW-DF2 gave NiCl₂ 1.0 eV, where HSE06 gave 4.2."], "caution": "Some of these results are doubtful; see the notes after them.", "values": {"volume_Å3_per_atom": 17.31, "density_g_per_cm3": 7.2, "formation_energy_eV_per_atom": -0.373, "band_gap_eV": 0.0, "magnetic_order": "antiferromagnetic", "net_spin_moment_μB_per_formula_unit": 0.0, "largest_atomic_spin_moment_μB": 1.07}, "structure": {"cell": {"a": 3.259}, "sites": [["Zr", "1a", 0, 0, 0], ["Co", "1b", 0.5, 0.5, 0.5]], "relaxed_in": "vdW-DF2", "starting_structure": "a measured one from the Crystallography Open Database", "before_relaxation": {"space_group": "Pm-3m", "cell": {"a": 3.194}, "sites": [["Zr", "1a", 0, 0, 0], ["Co", "1b", 0.5, 0.5, 0.5]]}}, "measured": ["Measured at an unlisted temperature: a = 3.194 Å (Vestnik Moskovskogo Universiteta, Khimiya 23, 35, 1968; COD 1524036). The relaxed volume is 6.2% larger."], "notes_on_the_results": {"notes": ["Relaxed ZrCo: space group Pm-3m, 2 atoms in the primitive cell, 17.31 Å³ per atom, 7.20 g/cm³", "Neighbours: Zr has 8 Co at 2.82 Å and 6 Zr at 3.26 Å. Co has 8 Zr at 2.82 Å and 6 Co at 3.26 Å.", "Formation energy: −0.373 eV per atom, from hcp Zr (space group P6_3/mmc) and ferromagnetic hcp Co (space group P6_3/mmc).", "Magnetism: undecided, since the lowest states are too close to rank with confidence. One has a net moment of 0.9 μB per formula unit, and the results here are for another, which is antiferromagnetic, with no net moment. Spins are opposed in 1/6 of the Co–Co pairs at 3.26 Å and in 1/3 at 4.61 Å. The spins form (100) layers 3.3 Å apart, two up and two down. The moments within atomic spheres, whose radii are about 0.4 of each atom's shortest bond and so grow with it, are Zr ±0.08 and 0.00; Co ±1.07 μB.", "This is the lowest state found from six collinear starts (one more did not converge). On the structure relaxed from parallel spins, rougher runs with fewer k-points give the states these energies in meV per Co, by the share of Co–Co pairs that are opposed: parallel, 0; this order (1/6 at 3.26 Å), +4.6; all at 3.26 Å, +28; 2/3 at 3.26 Å, +33. With each relaxed and with the full k-points, this state lies 55 meV per Co below the state without moments. The list leaves out further states, from +34 up.", "This order strains the crystal by up to 1.6%, which is averaged out in the structure above.", "The final run of parallel spins lost their moments, which were too firm in the other runs for the k-points to explain that. So it probably went astray, unless those moments are under 0.5 μB, as weak ones can come and go. The difference from it isn't a coupling of the spins, and isn't counted as one.", "Band gap (vdW-DF2): none, so it is a metal. The density of states at the Fermi level, averaged over about 0.1 eV, is 0.65 per eV per atom."], "on_the_method": {"caveats": ["The final run of parallel spins lost their moments, which were too firm in the other runs for the k-points to explain that. So it probably went astray, unless those moments are under 0.5 μB, as weak ones can come and go."]}}, "run_times": {"this_calculation": ["The learned potential PET-OMat, first guess at the structure, which DFT may not use (2 atoms): 5 s on 4 vCPUs (AMD EPYC).", "VASP, vdW-DF2 single point, 19 runs: from 15 s (2 atoms, 12×12×12 k-mesh, light settings) to 9.6 min (8 atoms, 864 k-points, spin-polarised) on 16 vCPUs, summing to 34 min.", "The learned potential PET-OMat, finite-difference Hessian to precondition DFT's relaxation, 18 runs: from 4 s to 7 s (both of those: 2 atoms) on 4 vCPUs, summing to 94 s.", "VASP, vdW-DF2 relaxation, 18 runs: from 80 s (2 atoms, 3,456 k-points, 3 steps) to 26 min (4 atoms, 12×12×12 k-mesh, spin-polarised, 7 steps) on 16 vCPUs, summing to 2.7 h.", "VASP, vdW-DF2 relaxation, unconverged (2 atoms, 1,372 k-points, spin-polarised, 26 steps): 5.6 min on 16 vCPUs (Intel Xeon).", "VASP, vdW-DF2 single point with band energies (8 atoms, 864 k-points, bands at 103 k-points, spin-polarised): 12 min on 16 vCPUs (AMD EPYC).", "Together these used 57 vCPU-hours."]}}